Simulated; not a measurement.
{"material": "Pt₇Zn₁₂", "family": "compounds of solder joints and wire bonds", "design": {"compound": "Pt7Zn12", "pad": "Pt", "solder": "Zn"}, "formula": "Pt7Zn12", "started_from": "a measured structure of the plain compound (Carl and Schubert, Journal of the Less-Common Metals 19, 279, 1969; Crystallography Open Database 1523368)", "space_group_of_that_start": "Pbam", "method": "r²SCAN, at 0 K, with the cell and atoms relaxed and without spin–orbit coupling", "check_against_measurements": {"summary": "For plain compounds the change of volume passed its check against diffraction, where differences between two missed by 1.6 percentage points (root mean square, 106 crystals), or 2.1 for those of Fe and Co (19). Differences in the heat missed calorimetry's by 11 kJ for each mole of atoms on 44 crystals, and by 9 on 8 of Fe and Co. Young's modulus was compared with measurements on 15, one of them calculated in another structure, while Fe₃Al, tried later, gave no value. The energy above rivals is unchecked.", "properties": {"change of volume": {"bar": "met", "least_change_taken_as_resolved": "2.2 percentage points"}, "heat of reaction": {"bar": "missed, with an error in a change of 11 kJ for each mole of atoms, against a bar of 8 and 27 for predicting no change", "least_change_taken_as_resolved": "11.1 kJ/mol of atoms"}, "Young's modulus": {"bar": "missed, with an error in a ratio of a factor of 1.33, against a bar of 1.22 and 1.58 for predicting no change", "least_change_taken_as_resolved": "34%"}}}, "warnings": "The compound is in the lowest of the ordered structures that were tried, which isn't always the one that is known, and it may form only when hot or under pressure. Most measured compounds of Cu, Ni, Fe and Co give out more heat than is calculated, so a positive heat needn't mean that one doesn't form. The rivals are the elements and a list of binary compounds, calculated in the same way, with no solid solutions or ternary compounds. Phonons aren't tested.", "volume_change_on_forming_from_the_solid_elements_percent": -0.8, "heat_of_formation_kJ_per_mole_of_atoms": -52.26, "energy_above_its_rivals_kJ_per_mole_of_atoms": -7.3, "rivals_lowest_mixture_by_shares_of_the_atoms": {"Zn": 0.263, "PtZn": 0.737}, "largest_move_of_an_atom_on_relaxing_angstrom": 0.13, "largest_strain_of_the_cells_shape_percent": 0.3, "passes_the_test_of_stability": true, "test_of_stability": "On relaxing, no atom moves by over 0.6 Å and the cell's shape strains by at most 12%. The crystal also lies at most 5 kJ for each mole of atoms above its rivals, or, if the compound without additives already lies above its own rivals, at most 5 kJ more than that.", "volume_cubic_angstrom_per_atom": 14.63, "density_g_per_cm3": 12.845, "structure_before_relaxing": {"cell_angstrom": [[6.94, 0.0, 0.0], [0.0, 28.79, 0.0], [0.0, 0.0, 2.76]], "symbols": ["Pt", "Pt", "Pt", "Pt", "Pt", "Pt", "Pt", "Pt", "Pt", "Pt", "Pt", "Pt", "Pt", "Pt", "Zn", "Zn", "Zn", "Zn", "Zn", "Zn", "Zn", "Zn", "Zn", "Zn", "Zn", "Zn", "Zn", "Zn", "Zn", "Zn", "Zn", "Zn", "Zn", "Zn", "Zn", "Zn", "Zn", "Zn"], "fractional_positions": [[0.0, 0.0, 0.0], [0.5, 0.5, 0.0], [0.008, 0.146, 0.0], [0.992, 0.854, 0.0], [0.508, 0.354, 0.0], [0.492, 0.646, 0.0], [0.038, 0.72, 0.0], [0.962, 0.28, 0.0], [0.538, 0.78, 0.0], [0.462, 0.22, 0.0], [0.041, 0.569, 0.0], [0.959, 0.431, 0.0], [0.541, 0.931, 0.0], [0.459, 0.069, 0.0], [0.123, 0.07, 0.5], [0.877, 0.93, 0.5], [0.623, 0.43, 0.5], [0.377, 0.57, 0.5], [0.125, 0.639, 0.5], [0.875, 0.361, 0.5], [0.625, 0.861, 0.5], [0.375, 0.139, 0.5], [0.134, 0.218, 0.5], [0.866, 0.782, 0.5], [0.634, 0.282, 0.5], [0.366, 0.718, 0.5], [0.187, 0.491, 0.5], [0.813, 0.509, 0.5], [0.687, 0.009, 0.5], [0.313, 0.991, 0.5], [0.236, 0.801, 0.5], [0.764, 0.199, 0.5], [0.736, 0.699, 0.5], [0.264, 0.301, 0.5], [0.244, 0.902, 0.5], [0.756, 0.098, 0.5], [0.744, 0.598, 0.5], [0.256, 0.402, 0.5]]}, "structure_after_relaxing": {"cell_angstrom": [[6.9536, 0.0, 0.0], [-0.0, 28.8111, 0.0], [0.0, 0.0, 2.7749]], "symbols": ["Pt", "Pt", "Pt", "Pt", "Pt", "Pt", "Pt", "Pt", "Pt", "Pt", "Pt", "Pt", "Pt", "Pt", "Zn", "Zn", "Zn", "Zn", "Zn", "Zn", "Zn", "Zn", "Zn", "Zn", "Zn", "Zn", "Zn", "Zn", "Zn", "Zn", "Zn", "Zn", "Zn", "Zn", "Zn", "Zn", "Zn", "Zn"], "fractional_positions": [[0.0, 0.0, 0.0], [0.5, 0.5, 0.0], [0.00622, 0.14424, -0.0], [0.99378, 0.85576, 0.0], [0.50622, 0.35576, 0.0], [0.49378, 0.64424, -0.0], [0.03803, 0.7189, 0.0], [0.96197, 0.2811, 0.0], [0.53803, 0.7811, -0.0], [0.46197, 0.2189, 0.0], [0.03683, 0.56744, -0.0], [0.96317, 0.43256, 0.0], [0.53683, 0.93256, 0.0], [0.46317, 0.06744, -0.0], [0.12396, 0.07133, 0.5], [0.87604, 0.92867, 0.5], [0.62396, 0.42867, 0.5], [0.37604, 0.57133, 0.5], [0.13039, 0.64327, 0.5], [0.86961, 0.35673, 0.5], [0.63039, 0.85673, 0.5], [0.36961, 0.14327, 0.5], [0.14033, 0.21596, 0.5], [0.85967, 0.78404, 0.5], [0.64033, 0.28404, 0.5], [0.35967, 0.71596, 0.5], [0.18308, 0.49202, 0.5], [0.81692, 0.50798, 0.5], [0.68308, 0.00798, 0.5], [0.31692, 0.99202, 0.5], [0.22767, 0.80056, 0.5], [0.77233, 0.19944, 0.5], [0.72767, 0.69944, 0.5], [0.27233, 0.30056, 0.5], [0.25436, 0.89872, 0.5], [0.74564, 0.10128, 0.5], [0.75436, 0.60128, 0.5], [0.24564, 0.39872, 0.5]]}, "hill_moduli_GPa": {"young": 156.9, "bulk": 160.1, "shear": 58.7}, "elastic_constants_in_the_relaxed_structures_axes_GPa": [[225.2, 127.4, 102.7, 0.0, 0.0, -0.0], [127.4, 226.3, 96.8, 0.0, 0.0, 0.0], [102.7, 96.8, 349.1, 0.0, 0.0, -0.0], [0.0, 0.0, 0.0, 59.6, -0.0, -0.0], [0.0, 0.0, 0.0, -0.0, 64.5, 0.0], [-0.0, 0.0, -0.0, -0.0, 0.0, 33.4]], "elasticity": "Voigt order xx, yy, zz, yz, xz, xy, with engineering shears, from stresses under strains of about 1% with the atoms relaxed. The moduli are Hill's means for random grains.", "run_times": ["r²SCAN relaxation of the cell (38 atoms): 347 s on 16 vCPUs (AMD EPYC).", "r²SCAN relaxation of the cell (38 atoms): 424 s on 60 vCPUs (Intel Xeon).", "r²SCAN relaxation in a strained cell, 9 runs (38 atoms): 208 to 636 s each on 60 vCPUs (AMD EPYC).", "r²SCAN bands in the DFT code (38 atoms): 111 s on 60 vCPUs (AMD EPYC)."]}